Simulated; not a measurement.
{"formula": "Na2CdSnBr6", "space_group": "R3", "property": "refractive index and optical absorption", "method": {"name": "r²SCAN+rVV10 by independent particles, moved to HSE06's gap, without excitons, local fields, phonons or spin–orbit coupling", "program": "dft", "known_error": "In our tests on 54 crystals with direct gaps over 1.2 eV, it missed the refractive index measured below the gap by 3% on average, while Abbe numbers were about a quarter too high, and absorption near the edge was often only half the measured."}, "notes": ["The onsets share the error of HSE06's gap. In our tests on 31 oxides and halides of Zn, Cd, Ga, In, Ge, Sn or Sb, HSE06's gap was nearly always narrower than the measured one, by 0.55 eV on average.", "Coordinates of k are in the reciprocal axes of the conventional cell.", "The remaining notes are on the crystal's structure and ground state.", "The gap of a halide in r²SCAN+rVV10 is typically 25 to 35% too narrow, by our tests."], "values": {"refractive_index_at_long_wavelengths": 2.02, "electronic_permittivity": 4.1, "refractive_index_at_589_nm": 2.13, "birefringence_at_long_wavelengths": 0.001, "birefringence_at_589_nm": 0.004, "abbe_number": 12, "onset_of_direct_absorption_at_1_per_μm_eV": 3.39, "onset_above_band_gap_eV": 0.33, "onset_of_direct_absorption_at_10_per_μm_eV": 3.43, "direct_absorption_at_589_nm_per_μm": 0, "efficiency_of_an_ideal_solar_cell_0.5_μm_thick_by_direct_absorption_percent": 1.6}, "structure": {"cell": {"a": 7.255, "c": 19.73}, "sites": [["Na", "3a", 0, 0, 0], ["Na", "3a", 0, 0, 0.4954], ["Cd", "3a", 0, 0, 0.6904], ["Sn", "3a", 0, 0, 0.1927], ["Br", "9b", 0.021, 0.3356, 0.7607], ["Br", "9b", 0.0325, 0.669, 0.2655]], "relaxed_in": "r²SCAN+rVV10", "starting_structure": "a calculated one from the Alexandria database"}, "ground_state": {"method": "r²SCAN+rVV10", "program": "dft", "energy_above_hull_meV_per_atom": 39, "magnetic_order": "none"}, "notes_on_the_results": {"notes": ["Every transition is moved up by 0.51 eV, which makes the least direct gap 3.39 eV, as in HSE06. The band gap in HSE06 is 3.06 eV, and without phonons nothing is absorbed between the two.", "The transition across r²SCAN+rVV10's least direct gap, at the zone-boundary point k = (0.5, 0, 0.5), is allowed: its Kane energy 2|p|²/m is 1.25 eV, as a mean over polarisations (1.6 across c and 0.51 along c).", "Up to 10 eV, the mean ε₂, smoothed by 0.1 eV, has peaks of 3.4 at 3.6 eV, 5.7 at 4.7 eV and 5.8 at 5.9 eV.", "Sunlight (AM1.5G) offers 1.6 mA/cm² above the band gap of 3.06 eV, of which a film 500 nm thick on a mirror, with no reflection at its front, absorbs 0.6 by direct transitions. With only the radiative loss of a perfect absorber with that gap, a film's efficiency would be 1.6%. With so indirect a gap a real film also absorbs with a phonon's help, as silicon does, and could be far more efficient."]}, "run_times": {"this_property": ["HSE06 single point with band energies (10 atoms, 50 k-points, bands at 2 k-points): 55 s on 16 vCPUs (Intel Xeon).", "r²SCAN+rVV10 single point with independent-particle optics (10 atoms, 4×4×4 k-mesh, 100 bands, k·p interpolation between the k-points): 51 s on 4 vCPUs (Intel Xeon).", "r²SCAN+rVV10 single point with independent-particle optics (10 atoms, 4×4×4 k-mesh, 1 k-point for the optics, 23 empty bands): 51 s on 4 vCPUs (Intel Xeon).", "Together these used 21 vCPU-minutes."]}}